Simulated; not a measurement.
{"formula": "Ba2CuF6", "space_group": "I4/mmm", "property": "refractive index and optical absorption", "method": {"name": "r²SCAN by independent particles, moved to HSE06's gap, without excitons, local fields, phonons or spin–orbit coupling", "program": "dft", "known_error": "We have no test on magnets, and in our tests on 54 other crystals with direct gaps over 1.2 eV, it missed the refractive index measured below the gap by 3% on average."}, "notes": ["The onsets share the error of HSE06's gap. In our tests on 44 magnetic insulators of 3d metals, HSE06 missed the measured gap, mostly an edge of absorption, by 0.7 eV on average, and was usually too wide.", "The remaining notes are on the crystal's structure and ground state.", "A measured crystal that otherwise matches it is reported with a distortion to a lower symmetry, which the calculated one lacks.", "A real form can lie above another if it is made at high pressure or temperature. DFT can also misrank two forms, as r²SCAN puts rutile above anatase, and hcp Co above bcc.", "r²SCAN can choose the wrong magnetic order, or give one to a crystal that really has none."], "caution": "Some of these results are doubtful; see the notes after them.", "values": {"refractive_index_at_long_wavelengths": 1.57, "electronic_permittivity": 2.47, "refractive_index_at_589_nm": 1.59, "refractive_index_at_589_nm_by_polarisation": {"across c": 1.6, "along c": 1.56}, "birefringence_at_long_wavelengths": 0.04, "birefringence_at_589_nm": 0.056, "abbe_number": 45, "onset_of_direct_absorption_at_1_per_μm_eV": 4.36, "onset_above_band_gap_eV": 0.56, "onset_of_direct_absorption_at_10_per_μm_eV": 4.41, "direct_absorption_at_589_nm_per_μm": 0, "efficiency_of_an_ideal_solar_cell_0.5_μm_thick_by_direct_absorption_percent": 0.0}, "structure": {"cell": {"a": 4.181, "c": 15.354}, "sites": [["Ba", "4e", 0, 0, 0.352], ["Cu", "2a", 0, 0, 0], ["F", "4c", 0, 0.5, 0], ["F", "4d", 0, 0.5, 0.25], ["F", "4e", 0, 0, 0.1206]], "relaxed_in": "r²SCAN", "starting_structure": "a calculated one from the Materials Project"}, "ground_state": {"method": "r²SCAN", "program": "dft", "energy_above_hull_meV_per_atom": 12, "magnetic_order": "antiferromagnetic"}, "notes_on_the_results": {"notes": ["Every transition is moved up by 3.14 eV, which makes the least direct gap 4.36 eV, as in HSE06. The band gap in HSE06 is 3.79 eV, and without phonons nothing is absorbed between the two.", "The transition across r²SCAN's least direct gap is forbidden or nearly so: its Kane energy 2|p|²/m is under 0.01 eV. No transition at that point up to 3.0 eV higher has a mean Kane energy of 1 eV. But absorption is strong just above that gap, so the transition across the least direct gap doesn't describe the edge.", "Some polarisation reaches 1 per μm at 4.36 eV, and each has done so by 6.92 eV. But they don't all reach it at once until 7.64 eV. By axis, it is first reached at 4.36 eV across c and 6.92 eV along c.", "Up to 11 eV, the mean ε₂, smoothed, has peaks of 1.4 at 4.6 eV, 0.79 at 5.5 eV, 0.61 at 7.8 eV and 0.64 at 9.1 eV.", "The shift exceeds the gap that it corrects, so the strength of the absorption near the edge is uncertain. Where that absorption is strong, the index is uncertain too, even at long wavelengths. In a magnet one shift for all transitions is crude, and those within an ion's own shell, which colour many such crystals, are missing.", "The order of its spins splits polarisations that the given structure makes alike, so the spread of the onsets is unsure, and the birefringence may owe something to that order.", "The remaining notes are on the crystal's structure and ground state.", "The crystal lies 12 meV per atom above another structure of this formula, a measured one (COD 7221242) in space group Cmce.", "Without a U, the gap in r²SCAN of a compound with moments on an open d shell can be several times too narrow."]}, "run_times": {"this_property": ["HSE06 single point with band energies (18 atoms, 36 k-points, bands at 1 k-point, spin-polarised): 60 s on 16 vCPUs (AMD EPYC).", "r²SCAN single point with independent-particle optics, 2 runs (18 atoms, 400 k-points, spin-polarised): 58 s (1 k-point for the optics, 44 empty bands) and 99 min (77 empty bands) on 16 vCPUs (AMD EPYC).", "Together these used 27 vCPU-hours."]}}